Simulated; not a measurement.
{"formula": "CsPuH2Cl8", "space_group": "P-1", "property": "Bader charges", "method": {"name": "r²SCAN+rVV10, with Bader's analysis of the density", "program": "our DFT code", "known_error": "In our tests on over 100 crystals, our DFT code's and VASP's mean charges of an element differed by 0.01 e in the median, and by about 0.3 e at most, in perchlorates, where our DFT code's match a calculation with all the electrons."}, "notes": ["Sites are numbered by element in the order of the structure's list, and are given only where an element's atoms differ by 0.05 e or more.", "A Bader charge is not an oxidation state: in a salt it's usually smaller, and in an alloy it also counts how the atoms share the space.", "Our own script averages the atoms' charges, and gives any maximum of the density on a bond between two like atoms of a non-metal or metalloid to those atoms.", "The values leave out spin–orbit coupling.", "The remaining notes are on the crystal's structure and ground state.", "A partly filled 5f shell has several states in r²SCAN, and a calculation can end in one that is up to 0.1 eV per atom above the lowest, with another gap and another ranking of the magnetic orders.", "r²SCAN puts the filled 5f levels of plutonium too high and the empty ones too low, so the real gap may be much wider than r²SCAN's, as it was by 1.5 to 2 eV in our tests of three dioxides.", "r²SCAN+rVV10 can choose the wrong magnetic order, or give one to a crystal that really has none."], "caution": "The crystal's structure or ground state is in some doubt; see the notes after the results.", "structure": {"cell": {"a": 6.428, "b": 6.322, "c": 8.139, "alpha": 81.75, "beta": 104.63, "gamma": 98.21}, "sites": [["Cs", "1a", 0, 0, 0], ["Pu", "1f", 0.5, 0, 0.5], ["H", "2i", 0.1723, 0.5973, 0.728], ["Cl", "2i", 0.2195, 0.548, 0.8925], ["Cl", "2i", 0.3248, 0.3156, 0.3302], ["Cl", "2i", 0.1339, 0.7776, 0.4536], ["Cl", "2i", 0.5491, 0.8898, 0.229]], "relaxed_in": "r²SCAN+rVV10", "starting_structure": "a calculated one from the Alexandria database"}, "values": {"mean_charges_e": {"Cs": 0.89, "Pu": 2.28, "H": 0.35, "Cl": -0.48}, "charges_of_unlike_sites_e": {"Cl1": -0.37, "Cl2": -0.5, "Cl3": -0.54, "Cl4": -0.53}, "mean_basin_volumes_Å3": {"Cs": 37.0, "Pu": 16.5, "H": 4.0, "Cl": 31.6}}, "ground_state": {"method": "r²SCAN+rVV10", "program": "our DFT code", "energy_above_hull_meV_per_atom": 23, "magnetic_order": "antiferromagnetic", "kind_of_order_is_decided_in_this_method": false}, "notes_on_the_results": {"notes": ["The remaining notes are on the crystal's structure and ground state.", "The crystal's relaxation moved far from the starting structure.", "The crystal's strongest bonds, judged by their lengths, formed layers before its relaxation, and now form a three-dimensional network.", "The ground state's moments on plutonium are the spins alone, without the orbital moments that spin–orbit coupling brings. The real moments on plutonium, and their order, may be quite different, or they may vanish.", "The magnetic order is undecided, since the lowest states are too close to rank with confidence.", "The gap depends on the order: in r²SCAN+rVV10 and on the same k-points, another state, with a net moment of 3.0 μB per formula unit, has a gap that is 0.08 eV narrower."]}, "run_times": {"this_property": ["Our DFT code, r²SCAN+rVV10 single point with Bader charges (24 atoms, 72 k-points, spin-polarised): 7.2 min on 16 vCPUs (Intel Xeon)."]}}